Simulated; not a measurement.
{"formula": "SrCaYRuO6", "space_group": "Pc", "property": "surface energy and band edges", "of": {"face": "(1 1 -1)", "terminations": ["O, with 3 O at 0.23 Å and Y2Ru2 at 0.52 Å beneath it as cut", "SrCaO2, with SrO2 at 0.29 Å beneath it as cut"]}, "method": {"name": "r²SCAN on a slab", "program": "dft"}, "notes": ["The cut breaks 7.7 Ca–O (2.38 to 2.89 Å), 7.7 Sr–O (2.49 to 2.74 Å), 3.1 Ru–O (1.95 to 1.97 Å) and 3.1 Y–O (2.22 Å) bonds per nm², for the two new faces together.", "The slab's two sides differ, so its energy and stress are their means, and any pair of numbers is in the order of the terminations.", "The slab is bare and stoichiometric. A learned potential (PET-OMat) chose its cut.", "The remaining notes are on the crystal's structure and ground state.", "r²SCAN can choose the wrong magnetic order, or give one to a crystal that really has none."], "caution": "Some of these results are doubtful; see the notes after them.", "structure": {"cell": {"a": 5.656, "b": 5.798, "c": 9.804, "beta": 124.66}, "sites": [["Sr", "2a", 0, 0.21, 0], ["Ca", "2a", 0.4732, 0.3051, 0.5002], ["Y", "2a", 0.7402, 0.2457, 0.2508], ["Ru", "2a", 0.2392, 0.251, 0.7491], ["O", "2a", 0.014, 0.4519, 0.7938], ["O", "2a", 0.1139, 0.031, 0.3035], ["O", "2a", 0.3864, 0.4794, 0.1994], ["O", "2a", 0.4707, 0.0652, 0.6989], ["O", "2a", 0.5531, 0.2866, 0.9822], ["O", "2a", 0.9033, 0.2246, 0.5179]], "relaxed_in": "r²SCAN", "starting_structure": "a calculated one from the Materials Project", "slab": {"atoms": 200, "thickness_A": 20.2, "surface_cell": {"a": 8.1, "b": 16.13, "gamma": 89.6}}}, "values": {"mean_surface_energy_J_per_m2": null, "ionisation_energy_eV": null, "electron_affinity_eV": null}, "ground_state": {"method": "r²SCAN", "program": "dft", "energy_above_hull_meV_per_atom": 17, "magnetic_order": "antiferromagnetic"}, "notes_on_the_results": {"notes": ["As cut, the slab has an electric field inside, from a polar cut or from charge that passes between its sides, and it wasn't relaxed. Another termination of this face needn't have one. Such a field tilts a slab's levels, and makes its energy depend on its thickness. So its figures are unreliable, and none is given as a value.", "The remaining notes are on the crystal's structure and ground state.", "In rougher runs, whose k-points may differ, another magnetic order lies only 0.8 meV per Ru above the one that is given, and has a gap in r²SCAN that is about 0.3 eV narrower.", "Without a U, the gap in r²SCAN of a compound with moments on an open d shell can be several times too narrow.", "The ground state leaves out spin–orbit coupling, which is strong on Ru, and can change or remove the moments, and with them the order and any gap."], "on_the_method": {"known_error": "None applies, since it gives no value."}}, "run_times": {"this_property": ["The learned potential PET-OMat, first guess at the structure, which DFT may not use (40 atoms): 12 s on 4 vCPUs (Intel Xeon).", "The learned potential PET-OMat, screening and relaxations of candidate slabs, 8 runs: from 11 s (at most 96 atoms) to 9.5 min (at most 200 atoms, 9 faces) on 16 vCPUs, summing to 28 min.", "r²SCAN single point, 20 runs (spin-polarised): from 25 s (40 atoms, 3×3×3 k-mesh) to 17 min (200 atoms, 6 k-points, cell with vacuum) on 16 vCPUs, summing to 79 min.", "r²SCAN single point, 2 runs (200 atoms, 30 k-points, spin-polarised, cell with vacuum): 12 to 23 min each on 32 vCPUs.", "r²SCAN relaxation in a fixed cell (80 atoms, 4 k-points, spin-polarised, cell with vacuum, 7 steps): 78 s on 16 vCPUs (AMD EPYC).", "r²SCAN single point (80 atoms, 9 k-points, spin-polarised, cell with vacuum): 2.4 min on 16 vCPUs (Intel Xeon).", "r²SCAN single point, 2 runs (40 atoms, 45 k-points, spin-polarised): 98 s to 2.2 min each on 4 vCPUs (Intel Xeon 6975P-C).", "r²SCAN relaxation in a fixed cell, 5 runs (spin-polarised, cell with vacuum): from 1.9 min (80 atoms, 4 k-points, 7 steps) to 14 min (200 atoms, 6 k-points, 7 steps) on 16 vCPUs (AMD EPYC), summing to 27 min.", "r²SCAN single point with band energies, 4 runs (spin-polarised): from 13 s (40 atoms, 16 k-points, bands at 1 k-point) to 20 min (200 atoms, 9 k-points, bands at 14 k-points, cell with vacuum) on 16 vCPUs (AMD EPYC), summing to 31 min.", "HSE06 single point with band energies (40 atoms, 16 k-points, bands at 4 k-points, spin-polarised): 77 s on 32 vCPUs (AMD EPYC).", "HSE06 single point, 3 runs (4 k-points, spin-polarised, cell with vacuum): from 5.1 min (80 atoms) to 13 min (120 atoms) on 16 vCPUs (AMD EPYC), summing to 24 min.", "Together these used 70 vCPU-hours.", "These runs were for 9 cuts of its faces together."]}}